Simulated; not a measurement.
{"property": "capture of carriers at a defect's level", "host": "α-Al₂O₃", "formula": "Al2O3", "space_group": "R-3c", "defect": "an interstitial Ta", "symbol": "Ta_i", "level": "(0/-1)", "series": ["Capture at the levels of Ta_i in α-Al₂O₃", "Capture at the (0/-1) level of Ta_i in α-Al₂O₃, alone and with a neighbouring defect", "Capture at the (0/-1) level of interstitials in α-Al₂O₃", "Capture at the (0/-1) level of interstitial Ta, in several hosts"], "method": "Every value is calculated by DFT, and not measured, in our plane-wave PAW DFT code. Each is under its method's name: the screened hybrid HSE06; DD-r²SCAN, which is r²SCAN with a share of 1/ε∞ = 0.322 of unscreened exact exchange; the middle-range hybrid HISS; or plain r²SCAN, whose gap is too narrow. The cell has 190 sites, on r²SCAN's lattice, with one mean-value k-point and smooth cutoffs centred on 510 eV (HSE06 and HISS) and 540 eV (DD-r²SCAN and r²SCAN). Each charge's start came from a search of many sites, shapes and spins in r²SCAN and HSE06. HSE06 relaxed those starts. To find two states that a downhill path joins, one charge's structure is then given the other charge and relaxed. Each method relaxed both states at those spins, and followed each along the line through the minima, with closed shells kept unpolarised. Lower electronic states were searched for at both minima's structures, and not at the other points. The points take a looser SCF tolerance than the default, which moved a test's energy by under 0.2 meV. Where the carrier leaves its orbital on the defect, the difference of the two curves is extended as a straight line. Levels have Kumagai and Oba's correction (Phys. Rev. B 89, 195205), and count from that method's own band edges. The ions beyond the cell are added, as a second vibration that a point charge displaces, to the relaxation energies, Huang–Rhys factors, light, barriers and cross-sections. Cross-sections follow Alkauskas, Yan and Van de Walle (Phys. Rev. B 90, 075202), on each method's anharmonic curves. All take HSE06's electron–phonon coupling with the bands within 26 meV of the edge, uncorrected for the cell's charge, and a point charge's Sommerfeld factor at HSE06's harmonic mean mass. That analysis is by our own code. There is no spin–orbit coupling, dispersion term, vibrational entropy or narrowing of the gap by vibrations.", "lab_check": {"result": "This kind missed most of the marks that were set before it was compared with measurements. Only its levels passed. The figures are HSE06's, mostly for Si, Ge and GaN, and no gate oxide or silicon nitride was checked.", "levels": "Passed in HSE06 and DD-r²SCAN, and missed in the other two. 55 of 57 were found, and missed by 0.13 eV on average (10% of the gap), and by up to 0.67. DD-r²SCAN's missed by 0.13, HISS's by 0.18 and r²SCAN's by 0.28. Differences within a host missed by 0.14 eV, which is 90% of their mean size, though those over 0.2 eV had the right sign in 93% of pairs. The only three in oxides (Ga₂O₃ and ZnO) were all about 0.4 eV too shallow (34 to 71% of their depth). HSE06's gaps of GaN and AlN are 8% too narrow, and the other hybrids' 5 to 16% too wide. Oxides' gaps may be further off.", "relaxation_energies": "Missed. 20 were too large by 0.17 eV on average (53% of the measured mean), as an offset and not a factor, and the other hybrids' were larger still. In GaN about 0.07 eV of that comes from how the measured ones are defined. Changes within a host were good to 28%, and those over 0.1 eV had the right sign in 96% of pairs. Ten phonon energies were 37% too low, largely as they leave out the ions beyond the cell.", "light": "Missed. All 16 energies were too low, by 0.45 eV on average (17%; DD-r²SCAN's missed by 12% and HISS's by 11%) and by up to 1.3 in ZnO, though changes over 0.2 eV within a host all had the right sign. Ten widths in GaN were within 11% on average, but their order was unreliable.", "cross_sections": "Missed badly. 30 of 44 got a value. The 16 that release under three times their relaxation energy were off by a median factor of 10, and by up to 10⁵. The other 14 were off by a median factor of about 6,000, and by up to 10¹⁰ or more, nearly all too low, as were all 7 at attractive centres.", "barriers": "Missed. The cross-sections' own had a value for only 11, which missed by 0.02 eV on average, or as much as their size. Of the 16 classical barriers on the curves, 8 were under 0.1 eV, and the rest were 0.12 to 2.3 eV. So a high barrier or a small cross-section here doesn't show that the real capture is slow."}, "known_error": "A random sample, of 69 levels of 25 defects, was repeated in HSE06 in a cell about twice as large, at one k-point. In gaps over 2 eV the levels moved by 0.3% of the gap on average, the relaxation energies by 1.5% of their mean and the barriers by 5% of theirs. In narrower gaps those were 1.3%, 7% and 27%, the last mostly in a few cases. Cross-sections typically moved under twofold, but at worst by over 10⁵ (in Ge). By the later, fuller set of those repeats, about one in nine distances between the minima, and one in seven Huang–Rhys factors, moved by 10% or more. Searching 26 crossings in all coordinates changed their barriers by about 20% of their mean, and lowered 5 by over 0.1 eV. In a small cell, VASP's HSE06 repeated 172 sums of the two relaxation energies to 0.3% of their mean in the wider gaps, and to 0.5% in the narrower. In one more it ended in another electronic state, and was 55% higher. A barrier that rests on an extended curve is rough. Searching 47 defects again, with three times the random moves, found a state that was over 0.1 eV lower at 5 of their 154 stable charges (3%), all in oxides.", "definitions": "Q is the mass-weighted distance along the straight line from the higher charge's minimum (x = 0) to the lower's (x = 1). A charge's relaxation energy is its energy at the other's structure above its own minimum. Its phonon energy is from the cell's curvature along Q about that minimum, and its Huang–Rhys factor counts the phonons in its relaxation. A barrier on the curves is the least classical energy at which the two states meet, with the carrier at its band's edge. Tunnelling or a crossing off the line can make a real activation energy far lower, and a repulsive centre's field adds to it. Marcus's is (released − λ)²/4λ, for the mean relaxation energy λ, where the two are within twofold. A capture is inverted if it releases more than the final charge's relaxation energy. Light's energies are vertical ones, between the level and that band's edge. They're given where they lie in the gap and both charges keep the carrier on the defect, and don't show that it glows. A width is at half height, for a Gaussian. It takes one vibration along the line for all those in the cell, and so is narrower than they would give wherever soft and stiff ones both take part. A cross-section is for direct capture by many phonons alone, into one final structure, and is the coefficient over √(3kT/m), with the density-of-states mass. It leaves out capture through excited or hydrogen-like states, other vibrations, Auger capture and light, so a real one can be far larger. The carrier is taken to be in its band, though many oxides trap holes by themselves. A host's atom between the sites, with an empty site beside it, has sometimes just swung aside by about 1 Å, with its bonds whole. A small v is a vacancy.", "notes_with_values_in_HSE06_unless_they_name_another_method": ["Some of these results are doubtful; see the notes after them."], "band_gap_eV": {"HSE06": 8.11, "DD-r²SCAN": 10.15, "HISS": 9.45, "r²SCAN": 7.15}, "level_above_valence_band_eV": {"HSE06": 7.31, "DD-r²SCAN": 8.38, "HISS": 8.01, "r²SCAN": 6.56}, "distance_between_the_minima_u½Å": {"HSE06": 5.9, "DD-r²SCAN": 6.22, "HISS": 6.18, "r²SCAN": 5.79}, "longest_move_of_an_atom_Å": {"HSE06": 0.82, "DD-r²SCAN": 0.84, "HISS": 0.84, "r²SCAN": 0.8}, "part_of_each_relaxation_energy_from_ions_beyond_the_cell_eV": 0.39, "states": [{"charge": 0, "net_spin_μB": 1, "structure_in_HSE06": "One Ta lies between the sites, with 6 O at 2.16 to 2.22 Å and 3 Al at 2.31 to 2.58 Å. Of the host's other atoms, these have drawn apart: Al–O from 1.86 to 2.51 Å.", "relaxation_energy_eV": {"HSE06": 2.21, "DD-r²SCAN": 2.29, "HISS": 2.24, "r²SCAN": 2.22}, "phonon_energy_meV": {"HSE06": 41, "DD-r²SCAN": 42, "HISS": 42, "r²SCAN": 41}, "Huang_Rhys_factor": {"HSE06": 47.0, "DD-r²SCAN": 48.0, "HISS": 47.0, "r²SCAN": 49.0}}, {"charge": -1, "net_spin_μB": 2, "structure_in_HSE06": "One O lies between the sites, with 4 Al at 1.78 to 1.90 Å and 2 O at 2.11 to 2.24 Å. One Ta lies between the sites, with 5 O at 2.14 to 2.22 Å and 4 Al at 2.34 to 2.64 Å. A 4-fold site of O is empty, 1.35 Å from the O and 1.84 Å from the Ta. Those two atoms are 2.94 Å apart. Of the host's other atoms, these have drawn together: Al–Al from 3.50 to 2.90 Å. Of the host's other atoms, these have drawn apart: Al–O from 1.86 to 2.52 Å and O–Al from 1.97 to 2.56 Å.", "relaxation_is_a_rough_one_from_an_extended_curve_in": "HSE06, DD-r²SCAN, HISS and r²SCAN", "relaxation_energy_eV": {"HSE06": 2.48, "DD-r²SCAN": 2.72, "HISS": 2.64, "r²SCAN": 2.3}, "phonon_energy_meV": {"HSE06": 47, "DD-r²SCAN": 47, "HISS": 48, "r²SCAN": 45}, "Huang_Rhys_factor": {"HSE06": 48.0, "DD-r²SCAN": 53.0, "HISS": 51.0, "r²SCAN": 46.0}}], "electron_capture": {"reaction": "Ta_i(0) + e⁻ → Ta_i(-1)", "centre": "neutral", "energy_released_eV": {"HSE06": 0.81, "DD-r²SCAN": 1.77, "HISS": 1.44, "r²SCAN": 0.59}, "barrier_rests_on_an_extended_curve_in": "HSE06, DD-r²SCAN, HISS and r²SCAN", "Marcus's_barrier_eV": {"HSE06": 0.25, "DD-r²SCAN": 0.05, "HISS": 0.1, "r²SCAN": 0.31}, "absorbed_light_that_frees_the_carrier_eV": {"HSE06": 3.01, "DD-r²SCAN": 4.06, "HISS": 3.68, "r²SCAN": 2.81}, "direct_multiphonon_cross_section_at_300_K_cm²": {"HSE06": 3.4e-22, "DD-r²SCAN": 1.8e-16, "HISS": 9.6e-19, "r²SCAN": 4.9e-23}, "its_range_among_the_hybrids_in_decades": 5.7, "in_HSE06": {"coupling_eV_per_u½Å": 0.04, "coupling_taken_at": "Ta_i(-1)", "Sommerfeld_factor_at_300_K": 1.0, "coefficient_at_300_K_cm³_per_s": 6.4e-15, "cross_section_cm²": {"150 K": "under 1e-24", "450 K": 7.3e-20}, "its_activation_energy_near_300_K_eV": 0.4}}, "hole_capture": {"reaction": "Ta_i(-1) + h⁺ → Ta_i(0)", "centre": "attractive", "energy_released_eV": {"HSE06": 7.31, "DD-r²SCAN": 8.38, "HISS": 8.01, "r²SCAN": 6.56}, "barrier_rests_on_an_extended_curve_in": "DD-r²SCAN", "barrier_on_the_curves_eV": {"HSE06": "over 2.5", "DD-r²SCAN": "over 2.5", "HISS": "over 2.5", "r²SCAN": "over 2.5"}, "Marcus's_barrier_eV": {"HSE06": "over 2.5", "DD-r²SCAN": "over 2.5", "HISS": "over 2.5", "r²SCAN": 2.05}, "emitted_light_eV": {"HSE06": 5.1, "DD-r²SCAN": 6.09, "HISS": 5.77, "r²SCAN": 4.34}, "its_width_at_0_K_eV": {"HSE06": 0.52, "HISS": 0.52, "r²SCAN": 0.52}, "doubts_on_the_cross_section": "In HSE06 the capture releases over three times its relaxation energy, where one vibration gives far too little, and other routes usually take over. An attractive centre often captures much faster through its hydrogen-like states.", "direct_multiphonon_cross_section_at_300_K_cm²": {"HSE06": "under 1e-24", "DD-r²SCAN": "under 1e-24", "HISS": "under 1e-24", "r²SCAN": "under 1e-24"}, "in_HSE06": {"coupling_eV_per_u½Å": 0.0087, "coupling_taken_at": "Ta_i(-1)", "Sommerfeld_factor_at_300_K": 15.0}}, "agreement_between_methods": {"the_level_lies": {"in the gap's upper half": "HSE06, DD-r²SCAN, HISS and r²SCAN"}, "the_lower_barrier_on_the_curves_is": {"the electron's": "HSE06, DD-r²SCAN, HISS and r²SCAN"}, "the_electron's_capture_is": {"not inverted": "HSE06, DD-r²SCAN, HISS and r²SCAN"}, "the_hole's_capture_is": {"inverted": "HSE06, DD-r²SCAN, HISS and r²SCAN"}, "range_of_λ_among_the_hybrids_as_percent_of_its_mean": 7}, "atoms_in_HSE06": {"orbital_that_takes_the_carrier": "By Löwdin's projections at x = 0.43 and one k-point, which can make like atoms differ, it has 45% on Ta1 (mostly d), 11% on O6 (mostly p), 7% on Al4 (mostly p) and 6% on Al3 (mostly s), and 3% on the half of the atoms that is furthest from the defect.", "bonds_and_near_distances_that_change_most_Å_from_0_to_-1": ["Al5–O6 2.947 → 1.881", "O6–Ta1 2.220 → 2.939", "O2–Al4 1.907 → 2.563", "Al2–O2 2.410 → 1.905", "O8–Al4 1.985 → 2.385", "O7–Al4 2.059 → 2.374"], "columns": "atom | place at x = 0, in Å from the defect's middle | move to x = 1, in Å | moments at x = 0 and 1, in μB | Bader charges likewise", "nearest_atoms": ["Ta1 | 0.00 0.00 0.00 | -0.02 0.02 0.00 | 0.66 1.22 | 0.17 -0.38", "O1 | 0.76 -1.79 0.95 | -0.04 0.04 -0.01 | 0.04 0.05 | -1.67 -1.67", "O2 | -0.99 1.65 -1.03 | -0.09 -0.30 -0.34 | 0.04 0.06 | -1.68 -1.67", "O3 | -1.90 0.12 1.11 | -0.06 -0.09 -0.11 | 0.02 0.05 | -1.70 -1.68", "O4 | 1.75 -0.40 -1.27 | -0.02 0.14 0.09 | 0.02 0.07 | -1.72 -1.69", "O5 | -1.00 -1.58 -1.18 | -0.10 0.04 0.01 | 0.02 0.03 | -1.69 -1.69", "O6 | 0.55 1.59 1.45 | -0.09 0.32 0.75 | 0.02 0.04 | -1.68 -1.77", "Al1 | -0.20 0.10 2.30 | 0.08 0.07 0.04 | 0.03 0.06 | 2.50 2.43", "Al2 | -0.02 -0.15 -2.30 | -0.20 0.10 -0.03 | 0.02 0.04 | 2.49 2.53", "Al3 | 2.20 1.28 -0.43 | 0.01 0.11 0.08 | 0.01 0.05 | 2.46 2.43", "Al4 | -0.17 2.79 0.26 | 0.18 -0.22 0.34 | 0.01 0.08 | 2.59 2.39", "O7 | 1.33 2.78 -1.15 | 0.09 -0.04 -0.15 | 0.00 0.00 | -1.75 -1.74", "O8 | -0.86 4.04 -1.11 | 0.00 -0.11 -0.03 | 0.00 0.00 | -1.72 -1.72", "Al5 | -0.12 2.71 4.09 | 0.12 -0.09 -0.21 | 0.00 0.00 | 2.59 2.59"]}, "curves_in_HSE06": {"columns": "x | Q in u½Å | the cell's energy in eV above its own minimum, of Ta_i(0) | of Ta_i(-1). Brackets mark a point that the curve leaves out, as one charge's electrons are changing their state there or before it, and a dash one that wasn't obtained.", "points": ["-0.50 | -2.93 | 2.635 | (3.863)", "-0.38 | -2.26 | 1.433 | (2.661)", "-0.27 | -1.58 | 0.631 | (1.856)", "-0.16 | -0.92 | 0.196 | (1.411)", "0.00 | 0.00 | 0.000 | (1.180)", "0.14 | 0.84 | 0.126 | (1.195)", "0.29 | 1.69 | 0.437 | (1.166)", "0.43 | 2.53 | 0.834 | 0.972", "0.57 | 3.37 | 1.205 | 0.700", "0.71 | 4.22 | 1.446 | 0.400", "0.86 | 5.06 | 1.601 | 0.129", "1.00 | 5.90 | 1.812 | 0.000", "1.16 | 6.84 | 2.396 | 0.274", "1.23 | 7.24 | 2.874 | 0.634", "1.32 | 7.77 | 3.846 | 1.458", "1.39 | 8.23 | 5.186 | 2.673"]}, "host_crystal": {"primitive_cell_Å": ["-4.7596 0.0000 0.0000", "2.3798 -4.1219 0.0000", "-2.3798 1.3740 4.3321"], "supercell_matrix": [[-2, -3, -1], [0, 2, -1], [3, 0, -1]], "nearest_image_Å": 12.7, "means_over_directions_in_r²SCAN": {"optical_permittivity": 3.1, "static_permittivity": 10.1, "mean_longitudinal_optical_phonon_meV": 108}, "masses_of_one_band_and_valley_in_HSE06": {"electron": {"density_of_states": 0.38, "harmonic_mean": 0.38}, "hole": {"density_of_states": 2.1, "harmonic_mean": 0.9}}}, "notes_on_the_results": {"notes_with_values_in_HSE06_unless_they_name_another_method": ["This Ta_i(0) lies 0.04 eV above the lowest that was found at that charge. The level between the two charges' lowest states is at 7.35 eV from the valence band's edge.", "Ta_i(-1) is never the lowest charge (a negative U), by at least 0.20 eV: 0 and -2 are equal at 7.15 eV from the valence band's edge.", "In the search for starts Ta_i(-1) had another spin within 0.1 eV, so its spin is undecided.", "In HSE06, DD-r²SCAN, HISS and r²SCAN an atom moves by over 0.6 Å, so one straight vibration describes the change only roughly.", "In DD-r²SCAN the carrier changes its orbital on the defect between the minima. The curves keep to one orbital, so barriers beyond that change are less sure."]}, "run_times": ["HSE06 relaxation and search for lower electronic states in our DFT code, 3 runs (191 atoms): 25 to 35 s each on one H100.", "HSE06 in our DFT code: both charges' relaxations, the points of both curves, and the searches for lower electronic states (191 atoms): 238 s on one H100.", "HSE06 relaxation of the perfect supercell, and band edges in the primitive cell, in our DFT code (190 atoms): 22 s on one H200.", "HSE06 electron–phonon couplings with the band edges in our DFT code (191 atoms): 78 s on one H100.", "DD-r²SCAN in our DFT code: both charges' relaxations, the points of both curves, and the searches for lower electronic states (191 atoms): 375 s on one H100.", "DD-r²SCAN relaxation of the perfect supercell, and band edges in the primitive cell, in our DFT code (190 atoms): 14 s on one H200.", "HISS in our DFT code: both charges' relaxations, the points of both curves, and the searches for lower electronic states (191 atoms): 346 s on one H100.", "HISS relaxation of the perfect supercell, and band edges in the primitive cell, in our DFT code (190 atoms): 28 s on one H200.", "r²SCAN in our DFT code: both charges' relaxations, the points of both curves, and the searches for lower electronic states (191 atoms): 1,094 s on 32 vCPUs (AMD EPYC 9755).", "r²SCAN relaxation of the perfect supercell, and band edges in the primitive cell, in our DFT code (190 atoms): 12 s on 32 vCPUs (AMD EPYC)."]}